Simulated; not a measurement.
{"formula": "MgZrCoRh", "space_group": "P4mm", "property": "optical response and colour of a metal", "method": {"name": "r²SCAN", "program": "dft", "known_error": "In our tests on 21 metals, its reflectance near 633 nm missed the measured one by 4 percentage points in the median, but by 19 to 28 in copper, TiN and AuAl₂, and in an earlier test by 38 in VN."}, "notes": ["The spectrum is that of independent particles, without local fields or spin–orbit coupling. The free electrons' damping isn't calculated, but taken as 0.1 eV. The transitions between bands are smeared by 0.1 eV, and their lifetimes, which would smooth peaks and dips, are left out.", "A reflectance is a flat surface's at normal incidence, and the colour is that of its mirror reflection in daylight. They and ε are means over polarisations. The film is free-standing and has that mean ε, and the sunlight is AM1.5G. The sphere is far smaller than the wavelength, and a value for a range is a mean over photon energy. The dip is the lowest clear local minimum from 390 to 750 nm, and its place is only rough.", "These are the figures of the magnetic order that is given, and can change much with that order. The plasma energy and colour can be far off if the moments are false.", "The lowest plasmon is taken as the first energy at which ε₁ rises through zero with an ε₂ under 2, or under 5 if that zero is sharp. The strongest peak of energy loss can lie far higher. Over 8 eV ε₁ often grazes zero, so the plasmon can be many eV wide, and another zero could have counted. Its energy hasn't been tested against measurement.", "The remaining notes are on the crystal's structure and ground state.", "r²SCAN puts the magnetic metals Cr, Fe and Co too low in energy beside many of their compounds, so one that has been made can seem unstable, most of all where that element is among its competing phases.", "r²SCAN can give a metal moments that are too large, or that the real one lacks, and can choose the wrong order."], "values": {"unscreened_plasma_energy_of_free_electrons_eV": 2.5, "least_unscreened_plasma_energy_over_polarisations_eV": 1.69, "polarisation_of_plasmon_and_onset": "across c", "lowest_plasmon_eV": 13.15, "interband_onset_eV": null, "reflectance_percent": {"450 nm": 47, "550 nm": 48, "633 nm": 51, "650 nm": 51}, "permittivity_at_633_nm": {"ε1": 0.95, "ε2": 18}, "dip_in_reflectance": {"wavelength_nm": 410, "reflectance_percent": 43}, "interband_ε2": {"0.5 eV": 59, "0.75 eV": 47, "1 eV": 48, "1.25 eV": 31, "1.5 eV": 24, "2 eV": 17, "3 eV": 13, "5 eV": 11}, "colour_CIELAB": {"L*": 75, "a*": 1, "b*": 1, "C*": 2}, "sunlight_absorbed_by_an_opaque_piece_percent": 45, "daylight_through_a_10_nm_film_percent": 27, "width_of_hyperbolic_range_eV": 0.0, "absorption_of_a_small_sphere_in_water_um2_per_um3": {"400 to 700 nm": 15, "700 to 1350 nm": 5.3}, "mean_interband_ε2_from_800_to_2500_nm": 40}, "structure": {"cell": {"a": 3.202, "c": 6.175}, "sites": [["Mg", "1a", 0, 0, 0], ["Zr", "1a", 0, 0, 0.4899], ["Co", "1b", 0.5, 0.5, 0.2507], ["Rh", "1b", 0.5, 0.5, 0.7446]], "relaxed_in": "r²SCAN", "starting_structure": "a calculated one from the Alexandria database"}, "ground_state": {"method": "r²SCAN", "program": "dft", "energy_above_hull_meV_per_atom": 76, "magnetic_order": "antiferromagnetic"}, "notes_on_the_results": {"notes": ["The free electrons' plasma energy is 2.50 eV (2.8 across c and 1.7 along c). The plasmon is given for light polarised across c, where the crystal conducts best. That polarisation's ε₁ first rises through zero at 0.66 eV, but with an ε₂ of 45 that is too damped to count as a plasmon. The lowest zero that is sharp, or has little loss, is the plasmon at 13.15 eV.", "For light polarised across c, the ε₂ of the transitions between bands is already over 1 at 0.3 eV, the lowest energy that is looked at, so no onset is given. A clear window, in which it stays under 1 just above the plasmon, is looked for only where the plasmon lies under 5 eV.", "At 633 nm, by axis, ε is 3.1 + 16i across c and −3.3 + 20i along c. Depending on the polarisation, it reflects 47% across c and 57% along c, a contrast of 10 points.", "The absorption of a small sphere of it in water has no strong, clear peak between 0.5 and 5 eV, but rises to 48 μm² per μm³ by 5 eV. The sphere's plasmon needs ε₁ near −3.5 and a small ε₂.", "From 1.37 eV to 2.80 eV, ε₁ is negative for one polarisation and positive for another, and that is the widest of several such stretches. But to count as hyperbolic it has to be larger in size than ε₂ in both, and no such range is 0.05 eV wide. Within that stretch it comes nearest at 2.16 eV, where ε is 5.5 + 16i across c and −3.8 + 17i along c."]}, "run_times": {"this_property": ["r²SCAN single point with independent-particle optics (8 atoms, 1,734 k-points, 867-point k-mesh for the optics, 126 bands, k·p interpolation between the k-points, spin-polarised): 2.7 min on 16 vCPUs (Intel Xeon)."]}}